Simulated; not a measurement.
{"material": "monolayer MoSi₂N₄ on RhTe₂", "family": "contacts to monolayer semiconductors", "design": {"channel": "MoSi2N4", "contact": "RhTe2", "face": null}, "system": "monolayer MoSi₂N₄ on RhTe₂", "channel": "MoSi₂N₄", "contact": "RhTe₂", "contact_structure": "1T", "contact_face": "(0001)", "method": "One unstrained sheet on a slab of the contact, relaxed in r²SCAN+rVV10 by our DFT code, with 0.1 eV of Gaussian smearing, from a structure that the learned potential PET-MAD had chosen and relaxed. The free sheet's HSE06 band edges, with spin–orbit shifts from r²SCAN in VASP, are placed by the electrostatic potential at the sheet's innermost atoms. The values are the cells' weighted mean.", "check_against_measurements": {"summary": "Against published spectra of 18 monolayers on clean conductors (such as those of Bruix et al.), hole barriers were 0.20 eV off (root mean square, and 0.64 at worst), and the change from one channel to another 0.13 eV off, while three monolayer transistors' electron barriers (Xing et al. and Liu et al.) were 0.16 to 0.63 eV under the calculated ones. The change from one contact to another is much less sure: in those spectra it was 0.23 eV off, no better than predicting no change (0.20), and in devices, mostly of thicker flakes that were calculated as one sheet, it was 0.34 eV off against 0.42, a gain that rests on one laboratory's series, with only 5 of 14 large calculated changes measured at half their size or more. One more measured contact gave no result, as its relaxation didn't settle. A later comparison, with one spectrum each of MoSSe, WSSe, PtTe₂, phosphorene, arsenene and PbI₂ (such as that of Sakano et al.), was worse: their hole barriers were 0.38 eV off (0.73 for phosphorene), and a change of channel 0.41 eV, against 0.73 for predicting none. Beyond those, only the dichalcogenides of Mo and W, PtSe₂, InSe and GaSe were compared. The other properties, the metallic compounds and most of the other contacts weren't.", "properties": {"electron barrier": {"bar": "missed, with an error of 0.23 eV in a change of contact in spectra, against 0.20 for predicting no change, though it met the bar in devices and, over all the spectra, for a change of channel", "least_change_taken_as_resolved": "0.45 eV"}, "hole barrier": {"bar": "missed, with an error of 0.23 eV in a change of contact in spectra, against 0.20 for predicting no change, though it met the bar in devices and, over all the spectra, for a change of channel", "least_change_taken_as_resolved": "0.45 eV"}}, "failed": {"a barrier's change between two contacts, against spectra": "an error in a change of 0.23 eV, against a bar of 0.40 and 0.20 for predicting no change, though it beat that against devices"}}, "limits": "This is an ideal, clean and static contact to an undoped sheet, unlike a metal that is evaporated straight onto one. The free sheet's edges are moved rigidly, which leaves out the contact's screening of the gap and the mixing of their states. Barriers read from transistors can be far lower. Only pure Fe, Co and Ni have spin, and no charge density wave is looked for, though a contact's free top layer can relax into one. The sheet can shift one thin slab's work function by up to about 0.3 eV.", "definitions": "The electron barrier is the sheet's conduction edge less the Fermi level, and the hole barrier the Fermi level less its valence edge. The spacing is between the two facing planes of atoms. The work of separation parts the two without letting either relax.", "free_sheet": {"structure": "MoSi₂N₄ type (α₁)", "lattice_A": [2.889, 2.889], "ionisation_energy_eV": 5.873, "electron_affinity_eV": 3.496}, "values": {"electron_barrier_eV": 1.429, "hole_barrier_eV": 0.948, "work_function_of_slab_underside_eV": 5.191, "vacuum_level_change_on_adding_sheet_eV": -0.273, "rigid_work_of_separation_J_per_m2": 0.285, "spacing_between_outer_planes_A": 3.521}, "cells": [{"contact_thickness": "2 layers", "contact_strains": [0.0043, 0.0043], "area_A2": 93.98, "weight": 0.854, "values": {"electron_barrier_eV": 1.426, "hole_barrier_eV": 0.951, "work_function_of_slab_underside_eV": 5.197, "vacuum_level_change_on_adding_sheet_eV": -0.282, "rigid_work_of_separation_J_per_m2": 0.285, "spacing_between_outer_planes_A": 3.517}, "largest_force_eV_per_A": 0.015, "structure_from_learned_potential": {"cell_A": [[-2.889, 10.009, 0.0], [-7.223, -7.507, 0.0], [0.0, 0.0, 32.634]], "symbols": ["Mo", "N", "Si", "N", "N", "Si", "N", "Mo", "N", "Si", "N", "N", "Si", "N", "Mo", "N", "Si", "N", "N", "Si", "N", "Mo", "N", "Si", "N", "N", "Si", "N", "Mo", "N", "Si", "N", "N", "Si", "N", "Mo", "N", "Si", "N", "N", "Si", "N", "Mo", "N", "Si", "N", "N", "Si", "N", "Mo", "N", "Si", "N", "N", "Si", "N", "Mo", "N", "Si", "N", "N", "Si", "N", "Mo", "N", "Si", "N", "N", "Si", "N", "Mo", "N", "Si", "N", "N", "Si", "N", "Mo", "N", "Si", "N", "N", "Si", "N", "Mo", "N", "Si", "N", "N", "Si", "N", "Te", "Te", "Te", "Te", "Te", "Te", "Te", "Rh", "Rh", "Rh", "Rh", "Rh", "Rh", "Rh", "Te", "Te", "Te", "Te", "Te", "Te", "Te", "Te", "Te", "Te", "Te", "Te", "Te", "Te", "Rh", "Rh", "Rh", "Rh", "Rh", "Rh", "Rh", "Te", "Te", "Te", "Te", "Te", "Te", "Te"], "positions_A": [[-9.701, -0.382, 22.128], [-9.703, 1.287, 23.393], [-9.703, 1.286, 25.128], [-8.257, 0.452, 25.632], [-9.702, 1.29, 20.874], [-9.7, 1.292, 19.137], [-8.256, 0.46, 18.641], [-11.146, 2.122, 22.133], [-11.148, 3.791, 23.393], [-11.147, 3.789, 25.128], [-9.702, 2.955, 25.634], [-11.147, 3.792, 20.874], [-11.144, 3.792, 19.139], [-9.697, 2.961, 18.654], [-12.591, 4.625, 22.13], [-12.592, 6.293, 23.389], [-12.591, 6.291, 25.124], [-11.146, 5.458, 25.631], [-12.591, 6.294, 20.862], [-12.589, 6.293, 19.119], [-11.14, 5.458, 18.636], [-8.257, 2.12, 22.136], [-8.258, 3.79, 23.396], [-8.258, 3.789, 25.13], [-6.812, 2.955, 25.634], [-8.257, 3.791, 20.885], [-8.255, 3.792, 19.155], [-6.815, 2.958, 18.654], [-9.702, 4.624, 22.135], [-9.703, 6.293, 23.392], [-9.702, 6.291, 25.126], [-8.257, 5.458, 25.633], [-9.702, 6.293, 20.872], [-9.698, 6.294, 19.134], [-8.252, 5.456, 18.654], [-11.147, 7.126, 22.127], [-11.147, 8.794, 23.389], [-11.147, 8.793, 25.124], [-9.702, 7.96, 25.63], [-11.146, 8.795, 20.863], [-11.144, 8.796, 19.121], [-9.696, 7.961, 18.636], [-6.81, 4.624, 22.136], [-6.812, 6.293, 23.393], [-6.813, 6.291, 25.128], [-5.367, 5.458, 25.631], [-6.811, 6.293, 20.875], [-6.809, 6.294, 19.14], [-5.369, 5.458, 18.639], [-8.256, 7.126, 22.132], [-8.258, 8.794, 23.392], [-8.258, 8.793, 25.127], [-6.813, 7.96, 25.632], [-8.257, 8.795, 20.871], [-8.254, 8.796, 19.135], [-6.809, 7.961, 18.642], [-9.702, 9.626, 22.13], [-9.703, 11.296, 23.394], [-9.702, 11.295, 25.129], [-8.257, 10.461, 25.632], [-9.703, 11.297, 20.876], [-9.7, 11.298, 19.141], [-8.257, 10.464, 18.642], [-3.922, 4.624, 22.127], [-3.923, 6.292, 23.389], [-3.924, 6.291, 25.124], [-2.479, 5.457, 25.629], [-3.922, 6.294, 20.863], [-3.921, 6.294, 19.121], [-2.476, 5.46, 18.625], [-5.366, 7.126, 22.13], [-5.368, 8.794, 23.392], [-5.368, 8.793, 25.127], [-3.924, 7.959, 25.631], [-5.368, 8.796, 20.872], [-5.366, 8.797, 19.136], [-3.921, 7.967, 18.639], [-6.812, 9.628, 22.132], [-6.813, 11.297, 23.392], [-6.813, 11.295, 25.127], [-5.368, 10.461, 25.632], [-6.814, 11.298, 20.872], [-6.812, 11.298, 19.136], [-5.365, 10.466, 18.642], [-8.257, 12.13, 22.133], [-8.257, 13.8, 23.393], [-8.257, 13.797, 25.127], [-6.812, 12.964, 25.631], [-8.258, 13.8, 20.873], [-8.256, 13.8, 19.135], [-6.814, 12.964, 18.637], [-0.003, 0.021, 15.189], [-2.279, 3.263, 15.198], [-3.915, -0.326, 15.214], [-5.579, -3.886, 15.19], [-4.521, 6.467, 15.199], [-6.172, 2.893, 15.189], [-7.847, -0.703, 15.197], [-2.067, 0.987, 13.819], [-4.332, 4.209, 13.797], [-5.981, 0.614, 13.823], [-7.642, -2.958, 13.796], [-3.705, -2.588, 13.82], [-8.251, 3.844, 13.824], [-2.672, 7.77, 13.801], [-1.851, -1.27, 12.46], [-4.13, 1.938, 12.461], [-5.771, -1.639, 12.461], [-7.425, -5.22, 12.453], [-6.402, 5.165, 12.456], [-8.035, 1.587, 12.461], [-2.473, 5.517, 12.434], [0.0, 0.0, 9.752], [-2.27, 3.217, 9.752], [-3.921, -0.358, 9.752], [-5.572, -3.932, 9.752], [-4.54, 6.434, 9.752], [-6.191, 2.86, 9.752], [-7.842, -0.715, 9.752], [-2.064, 0.953, 8.394], [-4.334, 4.17, 8.394], [-5.985, 0.596, 8.394], [-7.636, -2.979, 8.394], [-3.715, -2.621, 8.394], [-8.255, 3.813, 8.394], [-2.683, 7.745, 8.394], [-1.857, -1.311, 7.0], [-4.128, 1.906, 7.0], [-5.779, -1.668, 7.0], [-7.43, -5.243, 7.0], [-6.398, 5.124, 7.0], [-8.049, 1.549, 7.0], [-2.476, 5.481, 7.0]]}, "structure_after_dft": {"cell_A": [[-2.889, 10.009, 0.0], [-7.223, -7.507, 0.0], [0.0, 0.0, 32.634]], "symbols": ["Mo", "N", "Si", "N", "N", "Si", "N", "Mo", "N", "Si", "N", "N", "Si", "N", "Mo", "N", "Si", "N", "N", "Si", "N", "Mo", "N", "Si", "N", "N", "Si", "N", "Mo", "N", "Si", "N", "N", "Si", "N", "Mo", "N", "Si", "N", "N", "Si", "N", "Mo", "N", "Si", "N", "N", "Si", "N", "Mo", "N", "Si", "N", "N", "Si", "N", "Mo", "N", "Si", "N", "N", "Si", "N", "Mo", "N", "Si", "N", "N", "Si", "N", "Mo", "N", "Si", "N", "N", "Si", "N", "Mo", "N", "Si", "N", "N", "Si", "N", "Mo", "N", "Si", "N", "N", "Si", "N", "Te", "Te", "Te", "Te", "Te", "Te", "Te", "Rh", "Rh", "Rh", "Rh", "Rh", "Rh", "Rh", "Te", "Te", "Te", "Te", "Te", "Te", "Te", "Te", "Te", "Te", "Te", "Te", "Te", "Te", "Rh", "Rh", "Rh", "Rh", "Rh", "Rh", "Rh", "Te", "Te", "Te", "Te", "Te", "Te", "Te"], "positions_A": [[-9.706, -0.386, 22.13], [-9.706, 1.282, 23.377], [-9.706, 1.282, 25.112], [-8.261, 0.448, 25.607], [-9.706, 1.283, 20.89], [-9.706, 1.284, 19.156], [-8.262, 0.452, 18.66], [-11.151, 2.117, 22.132], [-11.152, 3.785, 23.378], [-11.151, 3.785, 25.112], [-9.706, 2.95, 25.609], [-11.151, 3.786, 20.89], [-11.15, 3.786, 19.157], [-9.704, 2.954, 18.672], [-12.596, 4.62, 22.131], [-12.595, 6.288, 23.375], [-12.595, 6.287, 25.11], [-11.151, 5.453, 25.607], [-12.595, 6.288, 20.882], [-12.595, 6.287, 19.146], [-11.147, 5.452, 18.659], [-8.261, 2.116, 22.135], [-8.261, 3.785, 23.38], [-8.261, 3.785, 25.114], [-6.816, 2.951, 25.609], [-8.261, 3.785, 20.896], [-8.261, 3.785, 19.165], [-6.82, 2.951, 18.671], [-9.706, 4.62, 22.135], [-9.706, 6.288, 23.377], [-9.706, 6.288, 25.112], [-8.261, 5.454, 25.609], [-9.706, 6.287, 20.889], [-9.704, 6.287, 19.155], [-8.259, 5.45, 18.671], [-11.151, 7.122, 22.13], [-11.15, 8.789, 23.375], [-11.151, 8.789, 25.11], [-9.706, 7.956, 25.607], [-11.15, 8.789, 20.883], [-11.15, 8.79, 19.147], [-9.704, 7.954, 18.655], [-6.816, 4.619, 22.135], [-6.816, 6.288, 23.377], [-6.816, 6.287, 25.112], [-5.372, 5.453, 25.607], [-6.815, 6.287, 20.889], [-6.816, 6.287, 19.156], [-5.374, 5.451, 18.659], [-8.261, 7.122, 22.132], [-8.261, 8.79, 23.376], [-8.261, 8.79, 25.111], [-6.817, 7.956, 25.608], [-8.261, 8.789, 20.885], [-8.26, 8.789, 19.15], [-6.815, 7.954, 18.656], [-9.706, 9.623, 22.131], [-9.705, 11.29, 23.377], [-9.706, 11.291, 25.112], [-8.261, 10.457, 25.608], [-9.706, 11.291, 20.89], [-9.707, 11.292, 19.157], [-8.263, 10.458, 18.656], [-3.927, 4.62, 22.13], [-3.927, 6.287, 23.375], [-3.927, 6.287, 25.11], [-2.483, 5.453, 25.606], [-3.927, 6.288, 20.882], [-3.927, 6.288, 19.146], [-2.482, 5.454, 18.649], [-5.371, 7.122, 22.131], [-5.372, 8.79, 23.376], [-5.372, 8.789, 25.111], [-3.928, 7.955, 25.607], [-5.371, 8.79, 20.885], [-5.371, 8.79, 19.15], [-3.926, 7.958, 18.655], [-6.816, 9.624, 22.13], [-6.816, 11.291, 23.376], [-6.816, 11.291, 25.111], [-5.372, 10.457, 25.608], [-6.817, 11.292, 20.885], [-6.817, 11.292, 19.15], [-5.37, 10.46, 18.656], [-8.261, 12.125, 22.132], [-8.26, 13.794, 23.377], [-8.261, 13.794, 25.112], [-6.816, 12.959, 25.607], [-8.261, 13.794, 20.889], [-8.262, 13.793, 19.155], [-6.819, 12.96, 18.655], [-0.005, 0.003, 15.134], [-2.278, 3.236, 15.147], [-3.921, -0.346, 15.155], [-5.576, -3.912, 15.136], [-4.529, 6.448, 15.147], [-6.18, 2.871, 15.135], [-7.844, -0.716, 15.146], [-2.071, 0.969, 13.77], [-4.333, 4.189, 13.758], [-5.985, 0.599, 13.771], [-7.642, -2.972, 13.759], [-3.707, -2.606, 13.771], [-8.254, 3.824, 13.77], [-2.676, 7.751, 13.76], [-1.853, -1.294, 12.406], [-4.134, 1.918, 12.405], [-5.776, -1.662, 12.406], [-7.431, -5.237, 12.403], [-6.401, 5.14, 12.403], [-8.043, 1.561, 12.404], [-2.476, 5.492, 12.39], [0.0, 0.0, 9.777], [-2.27, 3.217, 9.777], [-3.921, -0.358, 9.777], [-5.572, -3.932, 9.777], [-4.54, 6.434, 9.777], [-6.191, 2.86, 9.777], [-7.842, -0.715, 9.777], [-2.064, 0.953, 8.422], [-4.334, 4.17, 8.422], [-5.985, 0.596, 8.422], [-7.636, -2.979, 8.422], [-3.715, -2.621, 8.422], [-8.255, 3.813, 8.422], [-2.683, 7.745, 8.422], [-1.857, -1.311, 7.03], [-4.128, 1.906, 7.03], [-5.779, -1.668, 7.03], [-7.43, -5.243, 7.03], [-6.398, 5.124, 7.03], [-8.049, 1.549, 7.03], [-2.476, 5.481, 7.03]]}}, {"contact_thickness": "2 layers", "contact_strains": [-0.0251, -0.0251], "area_A2": 50.61, "weight": 0.146, "values": {"electron_barrier_eV": 1.451, "hole_barrier_eV": 0.926, "work_function_of_slab_underside_eV": 5.16, "vacuum_level_change_on_adding_sheet_eV": -0.22, "rigid_work_of_separation_J_per_m2": 0.285, "spacing_between_outer_planes_A": 3.547}, "largest_force_eV_per_A": 0.014, "structure_from_learned_potential": {"cell_A": [[-1.445, 7.507, 0.0], [-5.779, -5.004, 0.0], [0.0, 0.0, 33.021]], "symbols": ["Mo", "N", "Si", "N", "N", "Si", "N", "Mo", "N", "Si", "N", "N", "Si", "N", "Mo", "N", "Si", "N", "N", "Si", "N", "Mo", "N", "Si", "N", "N", "Si", "N", "Mo", "N", "Si", "N", "N", "Si", "N", "Mo", "N", "Si", "N", "N", "Si", "N", "Mo", "N", "Si", "N", "N", "Si", "N", "Te", "Te", "Te", "Te", "Rh", "Rh", "Rh", "Rh", "Te", "Te", "Te", "Te", "Te", "Te", "Te", "Te", "Rh", "Rh", "Rh", "Rh", "Te", "Te", "Te", "Te"], "positions_A": [[-8.681, 1.073, 22.52], [-8.682, 2.742, 23.782], [-8.681, 2.742, 25.516], [-7.236, 1.908, 26.021], [-8.682, 2.744, 21.261], [-8.679, 2.743, 19.526], [-7.234, 1.905, 19.04], [-10.125, 3.576, 22.522], [-10.126, 5.245, 23.782], [-10.126, 5.244, 25.516], [-8.68, 4.41, 26.021], [-10.125, 5.245, 21.261], [-10.123, 5.244, 19.526], [-8.68, 4.41, 19.028], [-7.236, 3.576, 22.521], [-7.236, 5.244, 23.781], [-7.236, 5.244, 25.516], [-5.791, 4.41, 26.021], [-7.236, 5.244, 21.259], [-7.235, 5.245, 19.522], [-5.793, 4.409, 19.025], [-8.68, 6.077, 22.522], [-8.681, 7.747, 23.782], [-8.681, 7.746, 25.516], [-7.236, 6.912, 26.021], [-8.68, 7.745, 21.264], [-8.678, 7.744, 19.532], [-7.232, 6.915, 19.032], [-4.346, 3.577, 22.52], [-4.347, 5.245, 23.78], [-4.347, 5.244, 25.515], [-2.902, 4.411, 26.021], [-4.347, 5.246, 21.253], [-4.344, 5.244, 19.512], [-2.896, 4.409, 19.028], [-5.79, 6.077, 22.519], [-5.792, 7.747, 23.782], [-5.792, 7.746, 25.516], [-4.346, 6.912, 26.021], [-5.79, 7.748, 21.26], [-5.787, 7.749, 19.525], [-4.344, 6.915, 19.024], [-7.235, 8.58, 22.522], [-7.236, 10.249, 23.782], [-7.236, 10.248, 25.516], [-5.791, 9.415, 26.021], [-7.236, 10.251, 21.263], [-7.236, 10.25, 19.529], [-5.792, 9.419, 19.032], [-0.728, 3.744, 15.574], [-3.604, 1.251, 15.574], [0.001, 0.018, 15.567], [-2.885, -2.493, 15.59], [-1.448, 1.669, 14.086], [-4.335, -0.837, 14.112], [-2.165, 5.426, 14.113], [-5.048, 2.926, 14.112], [-5.051, -2.917, 12.666], [-2.17, -0.421, 12.667], [-5.774, 0.841, 12.678], [-2.888, 3.348, 12.663], [-0.722, 3.753, 9.919], [-3.612, 1.251, 9.919], [0.0, 0.0, 9.919], [-2.889, -2.502, 9.919], [-1.445, 1.668, 8.485], [-4.334, -0.834, 8.485], [-2.167, 5.421, 8.485], [-5.056, 2.919, 8.485], [-5.056, -2.919, 7.0], [-2.167, -0.417, 7.0], [-5.779, 0.834, 7.0], [-2.889, 3.336, 7.0]]}, "structure_after_dft": {"cell_A": [[-1.445, 7.507, 0.0], [-5.779, -5.004, 0.0], [0.0, 0.0, 33.021]], "symbols": ["Mo", "N", "Si", "N", "N", "Si", "N", "Mo", "N", "Si", "N", "N", "Si", "N", "Mo", "N", "Si", "N", "N", "Si", "N", "Mo", "N", "Si", "N", "N", "Si", "N", "Mo", "N", "Si", "N", "N", "Si", "N", "Mo", "N", "Si", "N", "N", "Si", "N", "Mo", "N", "Si", "N", "N", "Si", "N", "Te", "Te", "Te", "Te", "Rh", "Rh", "Rh", "Rh", "Te", "Te", "Te", "Te", "Te", "Te", "Te", "Te", "Rh", "Rh", "Rh", "Rh", "Te", "Te", "Te", "Te"], "positions_A": [[-8.686, 1.068, 22.53], [-8.686, 2.736, 23.775], [-8.686, 2.736, 25.509], [-7.241, 1.902, 26.005], [-8.686, 2.737, 21.286], [-8.686, 2.736, 19.552], [-7.241, 1.9, 19.067], [-10.13, 3.571, 22.531], [-10.13, 5.239, 23.775], [-10.13, 5.238, 25.509], [-8.686, 4.404, 26.005], [-10.129, 5.239, 21.286], [-10.129, 5.239, 19.552], [-8.685, 4.404, 19.053], [-7.241, 3.571, 22.531], [-7.24, 5.238, 23.774], [-7.241, 5.238, 25.509], [-5.796, 4.404, 26.005], [-7.241, 5.238, 21.285], [-7.241, 5.239, 19.551], [-5.798, 4.404, 19.055], [-8.685, 6.072, 22.531], [-8.686, 7.741, 23.775], [-8.686, 7.741, 25.51], [-7.241, 6.906, 26.005], [-8.685, 7.74, 21.289], [-8.684, 7.74, 19.556], [-7.238, 6.909, 19.062], [-4.351, 3.571, 22.53], [-4.351, 5.239, 23.774], [-4.352, 5.238, 25.509], [-2.907, 4.404, 26.005], [-4.351, 5.239, 21.283], [-4.351, 5.238, 19.547], [-2.904, 4.404, 19.056], [-5.796, 6.072, 22.529], [-5.796, 7.741, 23.775], [-5.796, 7.74, 25.509], [-4.352, 6.906, 26.005], [-5.795, 7.742, 21.287], [-5.795, 7.742, 19.553], [-4.351, 6.908, 19.054], [-7.24, 8.575, 22.531], [-7.241, 10.243, 23.775], [-7.241, 10.243, 25.509], [-5.796, 9.409, 26.005], [-7.241, 10.244, 21.288], [-7.242, 10.244, 19.556], [-5.798, 9.412, 19.062], [-0.73, 3.742, 15.51], [-3.603, 1.248, 15.51], [-0.001, 0.012, 15.502], [-2.887, -2.499, 15.524], [-1.448, 1.669, 14.018], [-4.334, -0.839, 14.04], [-2.17, 5.421, 14.038], [-5.048, 2.925, 14.038], [-5.054, -2.922, 12.614], [-2.171, -0.422, 12.614], [-5.776, 0.836, 12.626], [-2.888, 3.342, 12.608], [-0.722, 3.753, 9.912], [-3.612, 1.251, 9.912], [0.0, 0.0, 9.912], [-2.889, -2.502, 9.912], [-1.445, 1.668, 8.496], [-4.334, -0.834, 8.496], [-2.167, 5.421, 8.496], [-5.056, 2.919, 8.496], [-5.056, -2.919, 7.012], [-2.167, -0.417, 7.012], [-5.779, 0.834, 7.012], [-2.889, 3.336, 7.012]]}}], "run_times": ["starting structure from the learned potential PET-MAD, 2 runs (73 to 133 atoms): 59 to 84 s each on 16 vCPUs (AMD EPYC).", "r²SCAN+rVV10 relaxation in our DFT code (133 atoms): 239 s on 60 vCPUs (AMD EPYC).", "r²SCAN+rVV10 single point in our DFT code, 2 runs (73 to 133 atoms): 109 to 151 s each on 60 vCPUs (AMD EPYC).", "r²SCAN+rVV10 single points on the whole and its two parts in our DFT code (133 atoms): 206 s on 60 vCPUs (AMD EPYC).", "r²SCAN+rVV10 relaxation in our DFT code (73 atoms): 315 s on 16 vCPUs (AMD EPYC).", "r²SCAN+rVV10 single points on the whole and its two parts in our DFT code (73 atoms): 155 s on 16 vCPUs (AMD EPYC)."]}